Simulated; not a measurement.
{"formula": "Ba2BiTaO6", "space_group": "C2/m", "property": "band gap under pressure", "method": {"name": "r²SCAN, from cells of slightly less and more volume with the shape and atoms relaxed, at 0 K", "program": "dft", "known_error": "In our tests of r²SCAN on nine mostly stiff crystals without moments, the gap's dE/d ln V was on average 1.0 eV from the measured one and its dE/dP 7 meV per GPa, though a soft crystal's error per GPa can be many times that."}, "notes": ["The slopes leave out spin–orbit coupling, which can change them.", "The remaining notes are on the crystal's structure and ground state.", "With spin–orbit coupling a gap in r²SCAN is usually too narrow, so it needn't be nearer the real one than the gap without."], "values": {"gap_slope_with_pressure_meV_per_GPa": -26.8, "gap_slope_with_log_volume_eV": 3.63, "least_direct_gap_slope_with_log_volume_eV": 3.61, "hydrostatic_bulk_modulus_GPa": 136}, "structure": {"cell": {"a": 10.462, "b": 6.046, "c": 6.11, "beta": 125.29}, "sites": [["Ba", "4i", 0.2488, 0, 0.7442], ["Bi", "2a", 0, 0, 0], ["Ta", "2d", 0, 0.5, 0.5], ["O", "4i", 0.2712, 0, 0.2073], ["O", "8j", 0.0347, 0.2678, 0.3073]], "relaxed_in": "r²SCAN", "starting_structure": "a calculated one from the Materials Project"}, "ground_state": {"method": "r²SCAN", "program": "dft", "energy_above_hull_meV_per_atom": 10, "band_gap_eV": 2.84, "band_gap_with_spin_orbit_eV": 2.25, "magnetic_order": "none"}, "notes_on_the_results": {"notes": ["With 2% less and more volume (steps of 0.02 in ln V), and the shape and atoms relaxed, the pressure changes by +2.83 and −2.59 GPa, which is a bulk modulus of 136 GPa. Each 1% of volume changes a by 0.34%, b by 0.37% and c by 0.26%, and the angles too.", "The r²SCAN gap changes by −76 meV when squeezed and by +69 meV when stretched, so dE/d ln V is 3.63 eV and dE/dP is −26.8 meV per GPa.", "The least direct gap changes by −76 meV when squeezed and by +69 meV when stretched, so its dE/d ln V is 3.61 eV and its dE/dP is −26.6 meV per GPa.", "The remaining notes are on the crystal's structure and ground state.", "Without spin–orbit coupling, a wide gap in r²SCAN of an oxide of Bi is typically within about 10% of the measured edge of absorption."]}, "run_times": {"this_property": ["r²SCAN relaxation in a fixed cell, 7 runs (10 atoms, 6×6×6 k-mesh): from 7 s (2 steps) to 13 s (4 steps) on 16 vCPUs (AMD EPYC), summing to 75 s.", "r²SCAN single point with band energies, 3 runs (10 atoms, bands at 73 k-points): from 18 s (60 k-points) to 19 s (4×4×4 k-mesh) on 4 vCPUs (AMD EPYC), summing to 56 s.", "Together these used 24 vCPU-minutes."]}}